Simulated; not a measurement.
{"formula": "NiAlTeO6", "space_group": "P4_2nm", "property": "effective masses", "method": {"name": "r²SCAN+U without spin–orbit coupling or phonons, as the bare bands' conductivity masses, averaged over each edge's carriers at 300 K", "program": "The DFT code and BoltzTraP2 26.3.1"}, "notes": ["A carrier's mass is the harmonic mean over directions.", "The distance to the next band is the least at one k-point, among the states within 0.1 eV of the edge.", "The masses are averaged over magnetic domains.", "The moments are held in their order, which a real crystal may have lost at 300 K. Another order, even of nearly the same energy, can halve or double a heavy mass.", "These masses can depend strongly on the U, and with the same U two codes differed by a quarter in one of our tests. Real carriers in such a crystal may hop as small polarons, which are left out.", "The remaining notes are on the crystal's structure and ground state.", "In our tests on oxides, the gap in r²SCAN with a U missed measured ones by 0.5 eV on average, and was about as often too wide as too narrow.", "r²SCAN+U can choose the wrong magnetic order, or give one to a crystal that really has none."], "caution": "Some of these results are doubtful; see the notes after them.", "values": {"electron_mass_mₑ": 3.8, "electron_masses_by_direction_mₑ": {"in the ab plane": 11, "along c": 1.7}, "electron_density_of_states_mass_mₑ": 7.6, "effective_density_of_conduction_states_at_300_K_per_cm3": 5.3e+20, "distance_to_the_next_conduction_band_of_its_spin_eV": 0.0, "hole_mass_mₑ": 2.0, "hole_masses_by_direction_mₑ": {"in the ab plane": 1.6, "along c": 3.9}, "hole_density_of_states_mass_mₑ": 2.7, "effective_density_of_valence_states_at_300_K_per_cm3": 1.1e+20, "distance_to_the_next_valence_band_of_its_spin_eV": 0.0}, "structure": {"cell": {"a": 4.54, "c": 8.668}, "sites": [["Ni", "2a", 0, 0, 0], ["Al", "2a", 0, 0, 0.3308], ["Te", "2a", 0, 0, 0.6631], ["O", "4c", 0.1888, 0.1888, 0.4963], ["O", "4c", 0.1926, 0.1926, 0.1693], ["O", "4c", 0.194, 0.194, 0.8323]], "relaxed_in": "r²SCAN+U (U = 2.4 eV on Ni)", "starting_structure": "a calculated one from the Alexandria database"}, "ground_state": {"method": "r²SCAN+U", "program": "dft", "energy_above_hull_meV_per_atom": 57, "magnetic_order": "antiferromagnetic"}, "notes_on_the_results": {"notes": ["Two bands of one spin meet at the conduction bottom.", "The gap of these bands, 0.58 eV, is well under HSE06's, 2.14, but HSE06 can overstate the gaps of such compounds, so either may be the nearer.", "The real crystal may be a metal, without these band edges.", "The magnetic cell is twice as large as the crystal's primitive cell. That folds the bands, so the next band can be the same one, brought from another wavevector.", "The remaining notes are on the crystal's structure and ground state.", "Against the structure on which the magnetic orders were first compared, the lowest one's relaxation strains the crystal by up to 1.7%."], "on_the_method": {"known_error": "We have no test on magnets or on bands as narrow as its electrons', whose masses depend strongly on the functional and the U, and whose real carriers often hop as small polarons."}}, "run_times": {"this_property": ["r²SCAN+U single point with band energies, 7 runs (36 atoms, 108 k-points, spin-polarised): from 41 s (bands at 1 k-point) to 4.7 min (bands at 320 k-points) on 16 vCPUs (AMD EPYC), summing to 19 min.", "BoltzTraP2, band interpolation and Boltzmann transport (36 atoms, 16 bands, 654 irreducible k-points): 27 s on 4 vCPUs (Intel Xeon).", "Together these used 5.1 vCPU-hours."]}}